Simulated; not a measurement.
{"formula": "BaYSe2F", "space_group": "P4/mmm", "property": "infrared spectrum", "method": {"name": "r²SCAN+rVV10, from the harmonic vibrations at Γ and the Born charges, with the response to a field in r²SCAN", "program": "dft", "known_error": "In our tests of r²SCAN on 200 measured infrared and Raman lines of 41 crystals, half of the frequencies were within 1.6% and nine in ten within 7%, soft ones worst, but no intensity was compared with a measurement."}, "notes": ["By symmetry, the optical modes are 3A2u + 4Eu, seen in infrared spectra alone; and B2u, seen in neither.", "Only a few kinds of bond are examined in naming a mode's motion, so it may also stretch others.", "The lines are at their harmonic, transverse frequencies. Stability away from Γ wasn't calculated. Intensities are areas, averaged over directions and for a mole of the formula as it's written. A relative one has the largest as 100, and is null where symmetry forbids the line. Brackets give the direction of the field that is absorbed. Only the main shares of the kinetic energy are given.", "The remaining notes are on the crystal's structure and ground state.", "The gap in r²SCAN+rVV10 is typically 20 to 30% too narrow, by our tests."], "caution": "Some of these results are doubtful; see the notes after them.", "values": {"infrared_active_lines": 7, "strongest_line_cm-1": 441, "its_intensity_km_per_mol": 501, "total_intensity_km_per_mol": 1806, "highest_polar_longitudinal_frequency_cm-1": 492, "lines": [{"frequency_cm-1": 45, "symmetry": "Eu (⊥ c)", "relative_intensity": 29, "raman_active": false, "kinetic_energy": "Ba 47%, F 31%"}, {"frequency_cm-1": 51, "symmetry": "B2u", "relative_intensity": null, "raman_active": false, "kinetic_energy": "Se 100%"}, {"frequency_cm-1": 62, "symmetry": "A2u (∥ c)", "relative_intensity": 19, "raman_active": false, "kinetic_energy": "Ba 66%, Se 21%"}, {"frequency_cm-1": 80, "symmetry": "Eu (⊥ c)", "relative_intensity": 43, "raman_active": false, "kinetic_energy": "Se 77%"}, {"frequency_cm-1": 87, "symmetry": "A2u (∥ c)", "relative_intensity": 11, "raman_active": false, "kinetic_energy": "Y 53%, Se 40%"}, {"frequency_cm-1": 125, "symmetry": "Eu (⊥ c)", "relative_intensity": 62, "raman_active": false, "kinetic_energy": "F 53%, Y 36%"}, {"frequency_cm-1": 224, "symmetry": "Eu (⊥ c)", "relative_intensity": 97, "raman_active": false, "kinetic_energy": "Se 66%, Y 29%"}, {"frequency_cm-1": 441, "symmetry": "A2u (∥ c)", "relative_intensity": 100, "raman_active": false, "kinetic_energy": "F 86%", "motion": "stretches Y–F"}]}, "structure": {"cell": {"a": 5.564, "c": 4.335}, "sites": [["Ba", "1a", 0, 0, 0], ["Y", "1d", 0.5, 0.5, 0.5], ["Se", "2e", 0, 0.5, 0.5], ["F", "1c", 0.5, 0.5, 0]], "relaxed_in": "r²SCAN+rVV10", "starting_structure": "a calculated one from the Alexandria database"}, "ground_state": {"method": "r²SCAN+rVV10", "program": "dft", "energy_above_hull_meV_per_atom": 53, "magnetic_order": "none"}, "notes_on_the_results": {"notes": ["The second strongest line, at 224 cm⁻¹, is 97% as strong as the strongest, so a small error could make them change places.", "The Born charges, as means over directions and each element's atoms, are 2.74 for Ba, 4.10 for Y, −2.58 for Se and −1.68 for F. A line's dipole needn't follow from the mean Born charges, since their principal values run from 3.17 to 4.57 for Y, from −3.56 to −1.62 for Se and from −2.84 to −1.11 for F."]}, "run_times": {"this_property": ["r²SCAN+rVV10 finite-difference Γ-point phonons with their ground state (5 atoms, 108 k-points): 20 s on 16 vCPUs (Intel Xeon).", "r²SCAN DFPT permittivity and Born charges with their ground state (5 atoms, 108 k-points, further k-points of its own for the field's response): 27 s on 4 vCPUs (Intel Xeon).", "Together these used 7.1 vCPU-minutes."]}}